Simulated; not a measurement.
{"material": "Ir on BP(001)", "family": "semiconductors under one contact", "design": {"semiconductor": "BP", "face": "(001)", "contact": "Ir"}, "name": "Ir on BP(001)", "semiconductor": "BP", "semiconductor_face": "(001)", "contact": "Ir", "contact_structure": "fcc", "contact_space_group": "Fm-3m", "spin": "none, so any magnetic order is left out", "terminating_element": null, "segregated_element": null, "method": "Periodic cells of alternating semiconductor and contact, each with two interfaces and its own orientation of the contact, which takes the strain. The learned potential PET-MAD chose each cell's endings and arrangement. Our DFT code then relaxed all but the semiconductor's middle in r²SCAN (PAW, 480 eV). A barrier joins r²SCAN's Fermi level to the bulk's HSE06 band edges through the electrostatic potential in that middle, with spin–orbit coupling in the valence edge. It and the interface energy are means of the cell's two interfaces. The interface energy is against the bulk semiconductor and the strained contact, whose strain energy is the learned potential's, at the chemical potentials given, which are in the middle of any range that is left free, and against the pure element for any added atoms. That with no reservoir has each cell at the potentials that favour it least, of those that the two crystals allow. A relaxation has settled once its forces are under 0.12 eV/Å and the next step promises under 0.03 eV, or once they are under 0.35 eV/Å and two steps have gained under 0.03 eV.", "check_against_measurements": {"summary": "The calculated electron barriers were compared with 84 published values, for cleanly laid metals and a few silicides on 16 semiconductors, and their difference between two semiconductors under one contact was 0.42 eV off (root mean square), or 0.38 eV without two partly finished cases. Diamond, SiC, GaN and ZnO were then set aside, as their barriers had been 0.6 to 1.2 eV off in separate checks of changing the contact, and on the other eleven it was 0.30 eV off, against 0.58 eV for predicting none, with barriers that were 0.16 eV too low on average, and nearly 0.4 eV on ZnS, ZnTe and CdTe. The difference between two contacts on one III–V crystal was worse than predicting none, and so was that between two nitrides or other such compounds on Si or Ge. On Ge, counting a later comparison, six of the seven contacts that were calculated under 0.35 eV measure 0.49 to 0.60. The ordered alloys, InAs, GaSb, AlSb, AlP, BP, BAs, BeTe, CdSe, the polar faces of CdS, compound contacts on any of these but Si and Ge, hole barriers, interface energies and the effect of changing the face are unchecked.", "properties": {"electron barrier": {"bar": "missed, with an error in a change of 0.42 eV, against a bar of 0.40 and 1.50 for predicting no change, once two partly finished cases are counted", "least_change_taken_as_resolved": "0.45 eV"}}, "failed": {"a barrier's change between two contacts on one III–V crystal": "an error in a change of 0.22 eV, against a bar of 0.40 and 0.17 for predicting no change", "a barrier's change between two nitrides or other such compounds on Si or Ge": "an error in a change of 0.36 eV, against a bar of 0.40 and 0.26 for predicting no change"}}, "notes": ["with one cell, the barrier is that of the arrangement found, and another search could give a different one", "every interface is clean and at 0 K; the search lets the outer 3 to 4 Å of each crystal mix, which for a reactive metal can take up most or all of the contact, as that may be only 11 Å thick", "the search is short and can miss the lowest arrangement, and the barriers have no image lowering or band bending", "the k-mesh is shifted to leave out the zone's centre, so states at a band's very edge aren't sampled; a negative barrier means that the Fermi level lies in the band, and its size is rough", "VASP supplied the band edges' small steps from the k-mesh to the true extrema, and the spin–orbit shift"], "caution": "Some of these results are doubtful; see the notes after them.", "electron_barrier_eV": 1.18, "hole_barrier_eV": 0.77, "hse06_band_gap_eV": 1.95, "interface_energy_J_per_m2": 1.03, "interface_energy_with_no_reservoir_J_per_m2": 1.4, "values_are": "means over the cells", "cells_without_a_result": 0, "barrier_standard_error_eV": 0.14, "barrier_standard_error_is": "from the 0.14 eV by which such a contact's cells usually scatter", "chemical_potentials_against_the_elements_eV": {"B": -0.48, "P": -0.48, "Ir": 0.0}, "cells": [{"contact_face": "(111)", "contact_strains_percent": [0.0, -3.8], "area_angstrom2": 61.6, "formula": "B60Ir58P66", "electron_barrier_eV": 1.18, "hole_barrier_eV": 0.77, "interface_energy_J_per_m2": 1.03, "rough_electron_barriers_at_the_semiconductors_upper_and_lower_faces_from_the_field_in_its_middle_eV": [1.11, 1.25], "k_mesh": [4, 4, 1], "largest_force_eV_per_angstrom": 0.111, "relaxation_settled": true, "thickest_mixed_layer_angstrom": 0.0, "contact_atoms": 58, "contact_atoms_over_3.6_angstrom_from_the_semiconductors": 40, "structure_from_the_learned_potential": {"lattice_angstrom": [[3.205, 6.409, 0.0], [-6.409, 6.409, 0.0], [-1.995, 3.306, 37.81]], "species": ["Ir", "Ir", "Ir", "Ir", "Ir", "Ir", "Ir", "Ir", "Ir", "Ir", "Ir", "Ir", "Ir", "Ir", "Ir", "Ir", "Ir", "Ir", "P", "P", "P", "P", "P", "P", "B", "B", "B", "B", "B", "B", "P", "P", "P", "P", "P", "P", "B", "B", "B", "B", "B", "B", "P", "P", "P", "P", "P", "P", "B", "B", "B", "B", "B", "B", "P", "P", "P", "P", "P", "P", "B", "B", "B", "B", "B", "B", "P", "P", "P", "P", "P", "P", "B", "B", "B", "B", "B", "B", "P", "P", "P", "P", "P", "P", "B", "B", "B", "B", "B", "B", "P", "P", "P", "P", "P", "P", "B", "B", "B", "B", "B", "B", "P", "P", "P", "P", "P", "P", "B", "B", "B", "B", "B", "B", "P", "P", "P", "P", "P", "P", "B", "B", "B", "B", "B", "B", "P", "P", "P", "P", "P", "P", "B", "B", "B", "B", "B", "B", "P", "P", "P", "P", "P", "P", "Ir", "Ir", "Ir", "Ir", "Ir", "Ir", "Ir", "Ir", "Ir", "Ir", "Ir", "Ir", "Ir", "Ir", "Ir", "Ir", "Ir", "Ir", "Ir", "Ir", "Ir", "Ir", "Ir", "Ir", "Ir", "Ir", "Ir", "Ir", "Ir", "Ir", "Ir", "Ir", "Ir", "Ir", "Ir", "Ir", "Ir", "Ir", "Ir", "Ir"], "cartesian_positions_angstrom": [[-2.666, 5.842, -16.673], [0.538, 2.638, -16.673], [-3.328, 8.421, -16.645], [-0.123, 5.216, -16.645], [-5.258, 6.504, -16.626], [-2.053, 3.3, -16.626], [-3.956, 10.977, -16.556], [-0.751, 7.773, -16.556], [-1.401, 10.336, -16.548], [1.804, 7.131, -16.548], [0.843, 4.099, -14.48], [-2.362, 7.303, -14.48], [-4.049, 5.503, -14.475], [-0.844, 2.299, -14.475], [-2.985, 9.863, -14.175], [0.22, 6.659, -14.175], [3.004, 6.189, -14.162], [-0.201, 9.393, -14.162], [-3.144, 8.174, -12.538], [0.061, 4.969, -12.538], [-3.259, 4.652, -12.521], [-0.055, 1.447, -12.521], [-3.2, 11.22, -12.386], [0.005, 8.015, -12.386], [-1.599, 4.81, -11.454], [-4.804, 8.015, -11.454], [-1.61, 8.036, -11.31], [1.594, 4.831, -11.31], [-1.589, 11.195, -11.305], [1.616, 7.991, -11.305], [-1.62, 6.399, -10.241], [-1.578, 3.22, -10.24], [1.585, 3.194, -10.24], [-4.783, 6.424, -10.24], [-1.601, 9.614, -10.166], [1.604, 6.41, -10.166], [0.003, 3.206, -9.08], [-3.202, 6.411, -9.08], [-3.186, 3.215, -9.075], [-6.39, 6.42, -9.075], [-0.015, 6.402, -9.073], [-3.219, 9.607, -9.073], [0.002, 8.013, -7.946], [-3.202, 11.218, -7.946], [-0.001, 4.805, -7.94], [-3.2, 4.811, -7.941], [0.004, 1.607, -7.94], [-3.205, 8.009, -7.94], [1.604, 8.009, -6.807], [-1.6, 11.214, -6.807], [-1.601, 8.017, -6.807], [1.604, 4.812, -6.807], [-1.601, 4.808, -6.803], [-4.805, 8.012, -6.804], [-1.603, 3.204, -5.672], [-1.599, 6.412, -5.671], [-1.601, 9.616, -5.67], [-4.808, 6.408, -5.671], [1.605, 3.207, -5.672], [1.604, 6.41, -5.67], [3.205, 6.409, -4.534], [0.001, 3.205, -4.536], [0.001, 6.41, -4.534], [0.001, 9.614, -4.534], [-3.204, 6.41, -4.536], [-3.204, 9.614, -4.534], [0.0, 1.602, -3.399], [0.0, 4.807, -3.399], [0.0, 8.012, -3.399], [-3.205, 4.807, -3.399], [-3.205, 8.012, -3.399], [-3.205, 11.216, -3.399], [-1.602, 11.216, -2.266], [-4.807, 8.012, -2.266], [1.602, 4.807, -2.266], [1.602, 8.012, -2.266], [-1.602, 4.807, -2.266], [-1.602, 8.012, -2.266], [-4.807, 6.409, -1.133], [1.602, 3.205, -1.133], [1.602, 6.409, -1.133], [-1.602, 3.205, -1.133], [-1.602, 6.409, -1.133], [-1.602, 9.614, -1.133], [0.0, 9.614, 0.0], [-3.205, 6.409, 0.0], [-3.205, 9.614, 0.0], [3.205, 6.409, 0.0], [0.0, 3.205, 0.0], [0.0, 6.409, 0.0], [-3.205, 4.807, 1.133], [-3.205, 8.012, 1.133], [-3.205, 11.216, 1.133], [0.0, 1.602, 1.133], [0.0, 4.807, 1.133], [0.0, 8.012, 1.133], [1.602, 8.012, 2.266], [-1.602, 4.807, 2.266], [-1.602, 8.012, 2.266], [-1.602, 11.216, 2.266], [-4.807, 8.012, 2.266], [1.602, 4.807, 2.266], [-1.602, 3.205, 3.399], [-1.602, 6.409, 3.399], [-1.602, 9.614, 3.399], [-4.807, 6.409, 3.399], [1.602, 3.205, 3.399], [1.602, 6.409, 3.399], [3.208, 6.409, 4.535], [-0.003, 3.204, 4.535], [-0.0, 6.408, 4.533], [0.003, 9.614, 4.535], [-3.208, 6.408, 4.535], [-3.205, 9.614, 4.533], [-0.001, 1.602, 5.674], [0.004, 4.806, 5.669], [-0.006, 8.01, 5.668], [-3.206, 4.806, 5.674], [-3.201, 8.011, 5.668], [-3.21, 11.215, 5.669], [-1.593, 4.824, 6.802], [-1.614, 11.198, 6.801], [-4.797, 8.028, 6.801], [1.591, 7.992, 6.801], [-1.604, 8.01, 6.81], [1.601, 4.806, 6.811], [-4.81, 6.408, 7.893], [-1.605, 3.202, 7.893], [-1.582, 6.427, 7.969], [-4.787, 9.631, 7.969], [1.58, 6.39, 7.97], [-1.625, 9.594, 7.969], [-3.221, 6.403, 9.022], [-0.016, 3.199, 9.022], [-6.398, 6.412, 9.026], [-3.193, 3.207, 9.025], [0.0, 6.406, 9.194], [-3.204, 9.611, 9.194], [-3.204, 4.806, 10.096], [0.0, 1.601, 10.096], [-3.351, 7.907, 10.264], [-0.146, 4.702, 10.265], [-3.058, 11.316, 10.276], [0.147, 8.111, 10.276], [-5.072, 7.759, 11.882], [-1.868, 4.554, 11.882], [-1.328, 1.861, 11.89], [-4.533, 5.066, 11.89], [2.543, 5.732, 12.278], [-0.662, 8.937, 12.278], [0.655, 3.889, 12.282], [-2.549, 7.094, 12.282], [-3.208, 9.62, 12.375], [-0.004, 6.416, 12.375], [-0.194, 0.876, 14.397], [-3.398, 4.08, 14.397], [-4.067, 6.614, 14.436], [-0.862, 3.41, 14.436], [-4.723, 9.172, 14.51], [-1.518, 5.968, 14.51], [-2.759, 11.138, 14.508], [0.446, 7.934, 14.508], [1.06, 5.358, 14.549], [-2.145, 8.562, 14.549], [-2.987, 5.55, 16.697], [-3.632, 8.111, 16.756], [0.218, 2.345, 16.697], [-1.696, 10.055, 16.714], [-4.274, 10.686, 16.712], [-0.427, 4.907, 16.756], [-5.55, 6.192, 16.702], [1.509, 6.851, 16.714], [-1.07, 7.481, 16.712], [-2.346, 2.987, 16.702], [-2.549, 7.032, 18.945], [-3.18, 9.602, 18.966], [0.655, 3.827, 18.945], [-4.478, 5.118, 18.964], [2.585, 5.76, 18.976], [0.025, 6.397, 18.966], [-5.132, 7.674, 18.936], [-1.273, 1.913, 18.964], [-0.619, 8.965, 18.976], [-1.928, 4.47, 18.936]]}, "structure_relaxed_in_r2scan": {"lattice_angstrom": [[3.205, 6.409, 0.0], [-6.409, 6.409, 0.0], [-1.979, 3.315, 37.759]], "species": ["Ir", "Ir", "Ir", "Ir", "Ir", "Ir", "Ir", "Ir", "Ir", "Ir", "Ir", "Ir", "Ir", "Ir", "Ir", "Ir", "Ir", "Ir", "P", "P", "P", "P", "P", "P", "B", "B", "B", "B", "B", "B", "P", "P", "P", "P", "P", "P", "B", "B", "B", "B", "B", "B", "P", "P", "P", "P", "P", "P", "B", "B", "B", "B", "B", "B", "P", "P", "P", "P", "P", "P", "B", "B", "B", "B", "B", "B", "P", "P", "P", "P", "P", "P", "B", "B", "B", "B", "B", "B", "P", "P", "P", "P", "P", "P", "B", "B", "B", "B", "B", "B", "P", "P", "P", "P", "P", "P", "B", "B", "B", "B", "B", "B", "P", "P", "P", "P", "P", "P", "B", "B", "B", "B", "B", "B", "P", "P", "P", "P", "P", "P", "B", "B", "B", "B", "B", "B", "P", "P", "P", "P", "P", "P", "B", "B", "B", "B", "B", "B", "P", "P", "P", "P", "P", "P", "Ir", "Ir", "Ir", "Ir", "Ir", "Ir", "Ir", "Ir", "Ir", "Ir", "Ir", "Ir", "Ir", "Ir", "Ir", "Ir", "Ir", "Ir", "Ir", "Ir", "Ir", "Ir", "Ir", "Ir", "Ir", "Ir", "Ir", "Ir", "Ir", "Ir", "Ir", "Ir", "Ir", "Ir", "Ir", "Ir", "Ir", "Ir", "Ir", "Ir"], "cartesian_positions_angstrom": [[-2.659, 5.848, -16.669], [0.546, 2.644, -16.669], [-3.322, 8.431, -16.618], [-0.117, 5.226, -16.618], [-5.245, 6.516, -16.597], [-2.041, 3.311, -16.597], [-3.959, 10.993, -16.541], [-0.754, 7.788, -16.541], [-1.385, 10.356, -16.558], [1.819, 7.152, -16.558], [0.848, 4.099, -14.476], [-2.357, 7.304, -14.476], [-4.064, 5.484, -14.482], [-0.86, 2.28, -14.482], [-3.0, 9.847, -14.182], [0.204, 6.642, -14.182], [3.018, 6.193, -14.163], [-0.187, 9.398, -14.163], [-3.138, 8.177, -12.527], [0.066, 4.972, -12.527], [-3.27, 4.649, -12.514], [-0.066, 1.445, -12.514], [-3.196, 11.209, -12.381], [0.008, 8.005, -12.381], [-1.6, 4.813, -11.458], [-4.804, 8.016, -11.458], [-1.61, 8.04, -11.302], [1.594, 4.834, -11.303], [-1.59, 11.186, -11.293], [1.614, 7.981, -11.293], [-1.62, 6.4, -10.237], [-1.579, 3.218, -10.239], [1.584, 3.194, -10.238], [-4.785, 6.422, -10.238], [-1.6, 9.612, -10.153], [1.604, 6.407, -10.154], [0.002, 3.206, -9.081], [-3.202, 6.41, -9.082], [-3.183, 3.214, -9.071], [-6.389, 6.418, -9.071], [-0.017, 6.401, -9.07], [-3.222, 9.604, -9.071], [0.002, 8.013, -7.943], [-3.202, 11.216, -7.944], [-0.002, 4.804, -7.938], [-3.201, 4.812, -7.939], [0.005, 1.607, -7.939], [-3.207, 8.007, -7.939], [1.604, 8.007, -6.806], [-1.601, 11.211, -6.805], [-1.601, 8.016, -6.806], [1.605, 4.813, -6.806], [-1.602, 4.806, -6.802], [-4.806, 8.012, -6.802], [-1.604, 3.202, -5.67], [-1.6, 6.41, -5.671], [-1.601, 9.613, -5.668], [-4.808, 6.408, -5.671], [1.605, 3.207, -5.671], [1.603, 6.41, -5.667], [3.206, 6.408, -4.533], [0.0, 3.205, -4.536], [-0.0, 6.41, -4.534], [0.0, 9.613, -4.533], [-3.205, 6.409, -4.536], [-3.204, 9.615, -4.534], [0.0, 1.602, -3.399], [0.0, 4.807, -3.399], [0.0, 8.012, -3.399], [-3.205, 4.807, -3.399], [-3.205, 8.012, -3.399], [-3.205, 11.216, -3.399], [-1.602, 11.216, -2.266], [-4.807, 8.012, -2.266], [1.602, 4.807, -2.266], [1.602, 8.012, -2.266], [-1.602, 4.807, -2.266], [-1.602, 8.012, -2.266], [-4.807, 6.409, -1.133], [1.602, 3.205, -1.133], [1.602, 6.409, -1.133], [-1.602, 3.205, -1.133], [-1.602, 6.409, -1.133], [-1.602, 9.614, -1.133], [0.0, 9.614, 0.0], [-3.205, 6.409, 0.0], [-3.205, 9.614, 0.0], [3.205, 6.409, 0.0], [0.0, 3.205, 0.0], [0.0, 6.409, 0.0], [-3.205, 4.807, 1.133], [-3.205, 8.012, 1.133], [-3.205, 11.216, 1.133], [0.0, 1.602, 1.133], [0.0, 4.807, 1.133], [0.0, 8.012, 1.133], [1.602, 8.012, 2.266], [-1.602, 4.807, 2.266], [-1.602, 8.012, 2.266], [-1.602, 11.216, 2.266], [-4.807, 8.012, 2.266], [1.602, 4.807, 2.266], [-1.602, 3.205, 3.399], [-1.602, 6.409, 3.399], [-1.602, 9.614, 3.399], [-4.807, 6.409, 3.399], [1.602, 3.205, 3.399], [1.602, 6.409, 3.399], [3.207, 6.408, 4.535], [-0.004, 3.203, 4.534], [-0.0, 6.408, 4.531], [0.003, 9.613, 4.535], [-3.209, 6.407, 4.534], [-3.205, 9.613, 4.531], [-0.003, 1.601, 5.673], [0.002, 4.807, 5.666], [-0.004, 8.008, 5.667], [-3.207, 4.806, 5.674], [-3.203, 8.012, 5.667], [-3.209, 11.212, 5.667], [-1.593, 4.823, 6.8], [-1.616, 11.195, 6.803], [-4.798, 8.027, 6.8], [1.588, 7.99, 6.803], [-1.604, 8.007, 6.808], [1.601, 4.802, 6.808], [-4.812, 6.408, 7.887], [-1.608, 3.203, 7.887], [-1.588, 6.426, 7.971], [-4.792, 9.631, 7.971], [1.583, 6.382, 7.967], [-1.622, 9.587, 7.967], [-3.231, 6.407, 9.019], [-0.026, 3.203, 9.019], [-6.395, 6.404, 9.024], [-3.19, 3.2, 9.024], [0.002, 6.403, 9.201], [-3.202, 9.608, 9.202], [-3.22, 4.807, 10.091], [-0.016, 1.603, 10.091], [-3.369, 7.906, 10.279], [-0.165, 4.701, 10.279], [-3.042, 11.309, 10.286], [0.163, 8.104, 10.286], [-5.096, 7.737, 11.89], [-1.892, 4.532, 11.89], [-1.324, 1.866, 11.915], [-4.528, 5.07, 11.915], [2.552, 5.728, 12.291], [-0.652, 8.932, 12.291], [0.628, 3.887, 12.303], [-2.577, 7.092, 12.303], [-3.218, 9.613, 12.326], [-0.014, 6.408, 12.326], [-0.205, 0.888, 14.379], [-3.409, 4.092, 14.379], [-4.056, 6.641, 14.453], [-0.852, 3.436, 14.453], [-4.707, 9.208, 14.491], [-1.502, 6.003, 14.491], [-2.772, 11.135, 14.505], [0.432, 7.93, 14.505], [1.066, 5.379, 14.534], [-2.139, 8.584, 14.534], [-2.973, 5.553, 16.667], [-3.62, 8.112, 16.741], [0.231, 2.348, 16.667], [-1.684, 10.052, 16.717], [-4.263, 10.686, 16.692], [-0.416, 4.907, 16.741], [-5.542, 6.194, 16.686], [1.521, 6.847, 16.717], [-1.058, 7.481, 16.692], [-2.337, 2.989, 16.686], [-2.537, 7.044, 18.933], [-3.158, 9.612, 18.941], [0.668, 3.84, 18.933], [-4.454, 5.128, 18.933], [2.599, 5.768, 18.958], [0.046, 6.408, 18.941], [-5.113, 7.684, 18.895], [-1.25, 1.924, 18.933], [-0.606, 8.972, 18.958], [-1.908, 4.479, 18.895]]}}], "notes_on_the_results": {"notes": ["in cell 1 the two interfaces together are rich in the semiconductor's anions, as the search could choose among a face's endings and add atoms; a real contact with fewer to draw on could have another barrier", "the search could add or remove atoms at the chemical potentials given, as if from a reservoir, and the interface energy includes what that gained; had the two crystals been their only source, with pure elements left over, the same cells would give 1.40 J/m², or less if those elements reacted in turn"]}, "run_times": ["structure search with the learned potential PET-MAD, 5 runs (112 to 184 atoms): 925 to 1,810 s each on 16 vCPUs (AMD EPYC).", "r²SCAN relaxation in our DFT code (184 atoms): 154 s on 16 vCPUs (AMD EPYC).", "r²SCAN single point in our DFT code (184 atoms): 1,235 s on 16 vCPUs (AMD EPYC)."]}